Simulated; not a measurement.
{"formula": "NaMnAs2O7", "space_group": "C2", "property": "refractive index and optical absorption", "method": {"name": "r²SCAN+U by independent particles, moved to HSE06's gap, without excitons, local fields, phonons or spin–orbit coupling", "program": "dft", "known_error": "We have no test on magnets, and in our tests on 54 other crystals with direct gaps over 1.2 eV, it missed the refractive index measured below the gap by 3% on average."}, "notes": ["The onsets share the error of HSE06's gap. In our tests on 44 magnetic insulators of 3d metals, HSE06 missed the measured gap, mostly an edge of absorption, by 0.7 eV on average, and was usually too wide.", "The remaining notes are on the crystal's structure and ground state.", "In our tests on oxides, the gap in r²SCAN with a U missed measured ones by 0.5 eV on average, and was about as often too wide as too narrow.", "r²SCAN+U can choose the wrong magnetic order, or give one to a crystal that really has none."], "caution": "Some of these results are doubtful; see the notes after them.", "values": {"refractive_index_at_long_wavelengths": 1.86, "electronic_permittivity": 3.45, "refractive_index_at_589_nm": 1.92, "refractive_index_at_589_nm_by_polarisation": {"along a": 1.91, "along b": 1.91, "perpendicular to the ab plane": 1.95}, "birefringence_at_long_wavelengths": 0.027, "birefringence_at_589_nm": 0.042, "abbe_number": null, "onset_of_direct_absorption_at_1_per_μm_eV": 2.94, "onset_above_band_gap_eV": 0.55, "onset_of_direct_absorption_at_10_per_μm_eV": 3.19, "direct_absorption_at_589_nm_per_μm": 0, "efficiency_of_an_ideal_solar_cell_0.5_μm_thick_by_direct_absorption_percent": 3.4}, "structure": {"cell": {"a": 6.714, "b": 8.578, "c": 4.71, "beta": 98.91}, "sites": [["Na", "2a", 0, 0, 0], ["Mn", "2a", 0, 0.6179, 0], ["As", "4c", 0.2232, 0.2796, 0.4152], ["O", "2b", 0, 0.1963, 0.5], ["O", "4c", 0.1218, 0.7924, 0.2725], ["O", "4c", 0.1797, 0.4468, 0.2423], ["O", "4c", 0.2215, 0.6292, 0.7949]], "relaxed_in": "r²SCAN+U (U = 1.7 eV on Mn)", "starting_structure": "a calculated one from the Alexandria database"}, "ground_state": {"method": "r²SCAN+U", "program": "dft", "energy_above_hull_meV_per_atom": 0, "magnetic_order": "antiferromagnetic"}, "notes_on_the_results": {"notes": ["Every transition is moved up by 1.49 eV, which makes the least direct gap 2.93 eV, as in HSE06. The band gap in HSE06 is 2.40 eV, and without phonons nothing is absorbed between the two.", "The transition across r²SCAN+U's least direct gap is forbidden or nearly so: its Kane energy 2|p|²/m is under 0.01 eV. No transition at that point up to 3.0 eV higher has a mean Kane energy of 1 eV.", "Some polarisation reaches 1 per μm at 2.93 eV, and at 3.31 eV all of them do, a spread of 0.38 eV. The first polarisation lies at 27° from c and the last at 29° from a, 80° apart.", "Up to 10 eV, the mean ε₂, smoothed by 0.1 eV, has 5 peaks, of which the lowest in energy and the most prominent are 1.5 at 3.3 eV, 1.7 at 4.4 eV, 2.6 at 6.6 eV and 2.9 at 7.5 eV.", "The mean index rises by 0.0682 from 656 to 486 nm, for an Abbe number of 13.5, which doesn't count, since with phonons the crystal would absorb some of that light across its indirect gap.", "Sunlight (AM1.5G) offers 7.5 mA/cm² above the band gap of 2.40 eV, of which a film 500 nm thick on a mirror, with no reflection at its front, absorbs 1.8 by direct transitions. With only the radiative loss of a perfect absorber with that gap, a film's efficiency would be 3.4%. With so indirect a gap a real film also absorbs with a phonon's help, as silicon does, and could be far more efficient. That is as uncertain as the absorption near the edge.", "The shift exceeds the gap that it corrects, so the strength of the absorption near the edge is uncertain. Where that absorption is strong, the index is uncertain too, even at long wavelengths. In a magnet one shift for all transitions is crude, and those within an ion's own shell, which colour many such crystals, are missing."]}, "run_times": {"this_property": ["HSE06 single point with band energies (22 atoms, 3×3×3 k-mesh, bands at 6 k-points, spin-polarised): 76 s on 16 vCPUs (Intel Xeon).", "r²SCAN+U single point with independent-particle optics (22 atoms, 144 k-points, 72-point k-mesh for the optics, 167 bands, k·p interpolation between the k-points, spin-polarised): 50 s on 16 vCPUs (AMD EPYC).", "r²SCAN+U single point with independent-particle optics (22 atoms, 144 k-points, 1 k-point for the optics, 38 empty bands, spin-polarised): 41 s on 16 vCPUs (Intel Xeon).", "Together these used 45 vCPU-minutes."]}}